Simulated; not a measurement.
{"formula": "Zn2GaPN4", "space_group": "I-4", "property": "spin–orbit splittings at the band edges", "method": {"name": "r²SCAN with spin–orbit coupling", "program": "dft", "known_error": "In our tests on 11 semiconductors with no atom heavier than tellurium, r²SCAN's split-off energies were typically 5% under the measured ones (in Carrier and Wei, arXiv:cond-mat/0403409), while its gaps are usually too narrow, and its spin splittings have had only one test against measurement (Sakano et al., arXiv:1205.3005)."}, "notes": ["The bands, and so the gap, were made self-consistent with spin–orbit coupling, with no atom moved.", "Coordinates of k are in the reciprocal axes of the conventional cell.", "The remaining notes are on the crystal's structure and ground state.", "The gap in r²SCAN is typically 20 to 30% too narrow, by our tests."], "caution": "The crystal's structure or ground state is in some doubt; see the notes after the results.", "values": {"r²SCAN_gap_without_the_coupling_eV": 2.87, "r²SCAN_gap_with_the_coupling_eV": 2.86, "valence_top_at": "near k = (0.57, 0.01, 0)", "conduction_bottom_at": "Γ", "valence_spin_splitting_meV": 12, "conduction_spin_splitting_meV": 0, "conduction_spin_splitting_coefficient_α_eV_Å": "under 0.05"}, "structure": {"cell": {"a": 4.471, "c": 8.479}, "sites": [["Zn", "2a", 0, 0, 0], ["Zn", "2c", 0, 0.5, 0.25], ["Ga", "2b", 0, 0, 0.5], ["P", "2d", 0, 0.5, 0.75], ["N", "8g", 0.2047, 0.2784, 0.6363]], "relaxed_in": "r²SCAN", "starting_structure": "a calculated one from the Alexandria database"}, "ground_state": {"method": "r²SCAN", "program": "dft", "energy_above_hull_meV_per_atom": 12, "magnetic_order": "none"}, "notes_on_the_results": {"notes": ["Without the coupling, neither edge is a threefold level that lies clear of the other bands, so no split-off energy is given.", "Spins at the valence edge: the band's two branches lie 12 meV apart. The edge is a valley away from the k-points at which time reversal makes them meet, so it has no Rashba coefficient.", "Spins at the conduction edge: the band's two branches lie within 1 meV of each other. Near Γ they have no splitting that is linear in k, or one with a coefficient under 0.05 eV Å.", "The remaining notes are on the crystal's structure and ground state.", "The crystal lies 12 meV per atom above another structure of this formula, one from our own calculations in space group Pc."]}, "run_times": {"this_property": ["r²SCAN+SOC single point with band energies (8 atoms, 5×5×5 k-mesh, with a search for the band edges): 55 s on 16 vCPUs (AMD EPYC)."]}}